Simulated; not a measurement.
{"formula": "In2AlN3", "space_group": "Cmc2_1", "property": "electronic permittivity and Born charges", "method": {"name": "HSE06 perturbation theory, with the ions held, on the structure from r²SCAN", "program": "dft", "known_error": "In our tests of HSE06 on 19 crystals without moments, the electronic permittivity was typically 2% from the measured one, and at worst 35% too low."}, "notes": ["Those differ slightly, which adds to the error of any difference between the runs, and can by itself fail a check.", "The indices and the reflectance, at normal incidence, hold well below the gap and above the vibrations, and the polarisability is by Clausius and Mossotti's relation. A single permittivity is a mean over directions, and the single index and the reflectance follow from the mean electronic permittivity. The principal indices are listed lowest first, and the birefringence is their spread.", "Tensors have x along a and y in the plane of a and b, and a Born tensor is that of the atom at its site's listed position, with a row for each direction of the field. An element's sites are numbered in the structure's order.", "The structure's stability wasn't tested in HSE06.", "The remaining notes are on the crystal's structure and ground state.", "The gap in r²SCAN is typically 20 to 30% too narrow, by our tests."], "caution": "Some of these results are doubtful; see the notes after them.", "values": {"electronic_permittivity": 5.66, "refractive_index": 2.38, "principal_refractive_indices": [2.37, 2.373, 2.391], "birefringence": 0.021, "reflectance_below_the_gap": 0.166, "electronic_polarisability_Å3_per_formula_unit": 11.8, "electronic_permittivity_tensor": [[5.62, 0, 0], [0, 5.63, 0], [0, 0, 5.72]], "born_charges_e": [{"site": "In", "mean": 2.9, "tensor": [[2.84, -0.24, -0.12], [0.2, 2.82, 0.07], [0.19, -0.12, 3.04]]}, {"site": "Al", "mean": 2.53, "tensor": [[2.55, 0, 0], [0, 2.53, 0.24], [0, -0.31, 2.52]]}, {"site": "N1", "mean": -2.78, "tensor": [[-2.58, 0, 0], [0, -2.8, 0.06], [0, 0.13, -2.95]]}, {"site": "N2", "mean": -2.78, "tensor": [[-2.83, 0.18, -0.07], [0.06, -2.68, 0.03], [-0.07, 0.03, -2.82]]}]}, "structure": {"cell": {"a": 10.206, "b": 5.874, "c": 5.442}, "sites": [["In", "8b", 0.1619, 0.1736, 0], ["Al", "4a", 0, 0.341, 0.4976], ["N", "4a", 0, 0.3681, 0.1487], ["N", "8b", 0.1512, 0.1817, 0.601]], "relaxed_in": "r²SCAN", "starting_structure": "a calculated one from the Alexandria database"}, "ground_state": {"method": "r²SCAN", "program": "dft", "energy_above_hull_meV_per_atom": 12, "magnetic_order": "none"}, "notes_on_the_results": {"notes": ["The field's k-mesh was a little too coarse. So HSE06's response is corrected by two thirds of the change that r²SCAN shows from that mesh to a converged one, since HSE06's electronic permittivity changed by about that share in our tests. Uncorrected, the mean electronic permittivity is 5.59.", "Where the gap without exact exchange is narrow or closed, as it is here, HSE06's electronic permittivity can be far off."]}, "run_times": {"this_property": ["HSE06 single point (12 atoms, 60 k-points): 17 s on 16 vCPUs (AMD EPYC).", "HSE06 DFPT permittivity and Born charges with their ground state (12 atoms, 60 k-points): 14 min on 16 vCPUs (Intel Xeon).", "r²SCAN DFPT permittivity and Born charges with their ground state (12 atoms, 60 k-points): 42 s on 16 vCPUs (AMD EPYC).", "r²SCAN DFPT permittivity and Born charges with their ground state (12 atoms, 144 k-points, 576-point k-mesh for the density and further k-points of its own for the field's response): 1.9 min on 16 vCPUs (AMD EPYC).", "Together these used 4.5 vCPU-hours."]}}